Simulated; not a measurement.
{"material": "amorphous Sn₃₉In₃₈Hf₂₃ oxide", "family": "amorphous oxide semiconductors", "design": {"base": "In", "second": "Sn", "second_percent": 39, "third": "Hf", "third_percent": 23, "fourth": null, "fourth_percent": 0}, "nominal_atomic_percent": {"Hf": 8.19, "In": 13.52, "O": 64.41, "Sn": 13.88}, "method": "One cell of this glass, which learned potentials quenched from the melt and DFT then relaxed. One cell's values scatter about the glass's. Springs kept the hot anions from pairing. So fast a quench leaves more disorder than a real glass has, and the composition may really crystallise or unmix. VASP then calculated the cells in r²SCAN+rVV10 at one k-point, without spin. A cell counts as relaxed if no force is over 0.15 eV/Å. A learned potential proposes how the ions follow a strain or a field, and directions in which it slides are pinned. That can leave one cell's modulus a fifth too high. The moduli are Voigt's averages, an upper bound. Neighbours are counted within 1.32 times the cation's usual distance to its three nearest anions, and their means are over the cations. The mean bond length averages each kind of bond's median. The formation energy is from the elements' crystals and molecules, whose runs had their own cutoff and k-meshes, with no correction. The electrons' responses are plain r²SCAN's. ε∞ is from our DFT code, by perturbation theory on a 3×3×3 mesh, with the cells as VASP had relaxed them. The ions' part of κ is VASP's, with Born charges from a finite field at one k-point. The spectrum is VASP's, of independent electrons on a 3×3×3 mesh, with the empty bands raised by HSE06's shift. Tauc's line is fitted where α is 30,000 to 200,000 per cm, and no gap is given where it ends well below the cells' lowest transitions. The index is at 633 nm, from our DFT code's ε∞, with that spectrum's dispersion.", "check_against_measurements": {"summary": "Against measurements on dense films and bulk glasses of oxides and oxynitrides, this method's mean error, and its root-mean-square error in a change, were: density 1% low and 5% (45 cases); Young's modulus 18% low and 21% (29 cases); index 1% high and 3% (34 cases); dielectric constant κ 3% low and 37% (76 cases); Tauc gap 13% low and 23% (31 cases, and 1 with no value). Over amorphous materials of all sorts, they were 1% high and 2% for 50 bond lengths, and 1% high and 13% for 53 coordination numbers. No formation energy or thermal conductivity was compared. Those cases had ε∞ from VASP's finite field at one k-point, so the index and κ with our DFT code's ε∞ haven't been compared with measurements.", "properties": {"density": {"bar": "met", "least_change_taken_as_resolved": "12%"}, "Young's modulus": {"bar": "missed, with an error in a change of 21% (23% among films), against a bar of 11% and 64% for predicting no change", "least_change_taken_as_resolved": "26%"}, "refractive index": {"bar": "missed, with an error in a change of 4.1% among films, against a bar of 3.5% and 19% for predicting no change", "least_change_taken_as_resolved": "7%"}, "dielectric constant κ": {"bar": "missed, with an error in a change of 37% (45% among films), against a bar of 15% and 90% for predicting no change", "least_change_taken_as_resolved": "57%"}, "mean bond length": {"bar": "missed, with an error in a change of 2.7% among films, against a bar of 2% and 22% for predicting no change", "least_change_taken_as_resolved": "4%"}, "mean coordination number": {"bar": "missed, with an error in a change of 13% (15% among films), against a bar of 10% and 69% for predicting no change", "least_change_taken_as_resolved": "17%"}}}, "atoms_in_the_cell": {"Hf": 8, "In": 14, "O": 65, "Sn": 14}, "density_g_per_cm3": 7.517, "youngs_modulus_gpa": 147.254, "mean_coordination": 6.028, "mean_bond_length_angstrom": 2.124, "formation_energy_ev_per_atom": -2.238, "static_dielectric_constant": 17.968, "refractive_index": 2.132, "bulk_modulus_gpa": 138.196, "shear_modulus_gpa": 55.676, "electronic_dielectric_constant": 4.371, "hse06_gap_between_levels_at_gamma_ev": 3.052, "failures": [], "structure_from_the_learned_potential": {"cubic_cell_side_angstrom": 10.836, "positions_angstrom": {"Hf": [[2.144, 0.324, 10.295], [8.002, 7.285, 0.722], [4.855, 8.252, 9.923], [3.691, 2.899, 2.269], [3.596, 5.173, 4.964], [5.423, 8.033, 5.353], [10.364, 9.853, 1.318], [7.164, 10.473, 10.088]], "In": [[1.873, 2.174, 5.525], [7.817, 0.435, 6.03], [10.255, 0.306, 8.071], [7.192, 9.948, 3.207], [8.572, 8.385, 7.21], [0.196, 5.959, 5.993], [4.386, 0.278, 7.698], [5.309, 2.278, 5.009], [9.651, 3.274, 6.367], [10.757, 10.158, 4.474], [1.83, 7.525, 2.907], [9.383, 5.025, 9.356], [8.349, 6.87, 4.215], [1.409, 3.211, 8.516]], "O": [[0.157, 9.093, 8.01], [6.099, 1.434, 9.644], [0.547, 3.715, 5.125], [3.154, 1.879, 0.499], [8.793, 1.862, 7.79], [3.209, 1.823, 8.781], [8.126, 8.16, 2.506], [1.621, 5.873, 4.334], [10.611, 4.595, 7.692], [9.273, 7.058, 8.823], [9.173, 0.063, 2.934], [1.181, 6.29, 9.713], [9.568, 5.233, 4.388], [5.253, 3.396, 0.861], [7.206, 9.283, 5.327], [8.207, 10.148, 8.283], [0.424, 6.02, 1.919], [6.976, 8.394, 10.256], [5.096, 9.541, 3.793], [5.054, 8.182, 1.204], [2.385, 10.488, 8.302], [1.01, 9.453, 10.677], [8.972, 1.974, 5.015], [3.712, 1.002, 5.8], [6.308, 6.813, 3.939], [9.866, 8.022, 0.454], [7.762, 4.329, 7.234], [4.354, 6.442, 6.464], [1.644, 6.916, 7.093], [9.674, 7.542, 5.677], [5.051, 6.343, 8.99], [1.89, 3.778, 1.987], [6.423, 5.934, 1.129], [8.412, 2.211, 0.94], [3.792, 10.039, 10.749], [9.666, 10.354, 6.156], [2.898, 4.406, 9.835], [7.692, 3.86, 9.812], [1.665, 9.166, 5.296], [0.576, 1.892, 7.083], [3.852, 7.121, 4.032], [0.207, 3.9, 10.437], [0.712, 0.692, 1.186], [6.792, 1.078, 4.062], [7.25, 3.651, 2.904], [5.366, 4.259, 5.661], [4.402, 4.73, 3.045], [5.518, 9.741, 8.781], [2.646, 4.415, 7.038], [4.102, 1.004, 2.938], [3.311, 3.143, 4.364], [4.032, 9.281, 6.296], [6.15, 1.426, 6.854], [1.462, 0.699, 4.166], [6.394, 10.559, 1.283], [3.032, 6.52, 1.328], [2.746, 9.46, 2.643], [6.859, 7.141, 6.686], [5.326, 3.744, 8.389], [0.108, 8.769, 2.945], [10.249, 2.93, 2.507], [8.818, 5.447, 0.569], [0.39, 1.437, 9.621], [8.992, 10.583, 0.025], [3.102, 7.969, 8.876]], "Sn": [[7.264, 4.054, 0.956], [3.155, 10.367, 4.436], [2.139, 8.848, 7.216], [8.439, 2.067, 3.105], [1.673, 5.23, 0.529], [0.115, 7.948, 9.633], [7.056, 2.67, 8.309], [4.487, 10.091, 1.799], [6.01, 5.404, 7.291], [4.917, 6.516, 2.334], [10.41, 2.218, 0.569], [0.318, 4.533, 3.287], [4.412, 2.856, 9.975], [3.05, 5.989, 8.303]]}}, "structure_relaxed_by_dft": {"cubic_cell_side_angstrom": 10.822, "positions_angstrom": {"Hf": [[2.146, 0.317, 10.286], [7.946, 7.285, 0.759], [4.868, 8.245, 9.912], [3.677, 2.894, 2.262], [3.573, 5.161, 4.965], [5.406, 8.03, 5.35], [10.344, 9.851, 1.314], [7.176, 10.483, 10.078]], "In": [[1.878, 2.152, 5.517], [7.802, 0.433, 6.051], [10.243, 0.306, 8.075], [7.189, 9.941, 3.219], [8.578, 8.378, 7.184], [0.196, 5.959, 5.996], [4.384, 0.284, 7.682], [5.31, 2.282, 5.007], [9.644, 3.273, 6.35], [10.733, 10.108, 4.48], [1.82, 7.516, 2.916], [9.404, 5.031, 9.371], [8.314, 6.809, 4.223], [1.404, 3.202, 8.497]], "O": [[0.164, 9.08, 7.999], [6.093, 1.439, 9.63], [0.559, 3.69, 5.109], [3.152, 1.878, 0.489], [8.792, 1.871, 7.795], [3.201, 1.828, 8.763], [8.115, 8.146, 2.537], [1.614, 5.857, 4.329], [10.608, 4.584, 7.688], [9.276, 7.042, 8.769], [9.16, 0.066, 2.913], [1.141, 6.268, 9.708], [9.541, 5.183, 4.402], [5.251, 3.382, 0.866], [7.177, 9.287, 5.34], [8.189, 10.142, 8.265], [0.411, 6.011, 1.92], [6.991, 8.41, 10.233], [5.089, 9.523, 3.792], [5.089, 8.175, 1.211], [2.387, 10.471, 8.298], [1.013, 9.421, 10.677], [8.938, 1.965, 5.02], [3.715, 0.983, 5.78], [6.277, 6.799, 3.931], [9.784, 8.065, 0.424], [7.758, 4.32, 7.199], [4.351, 6.434, 6.456], [1.652, 6.895, 7.092], [9.673, 7.541, 5.633], [5.083, 6.345, 8.969], [1.885, 3.774, 1.987], [6.381, 5.918, 1.104], [8.353, 2.216, 0.949], [3.791, 10.019, 10.736], [9.65, 10.33, 6.157], [2.903, 4.417, 9.817], [7.699, 3.866, 9.798], [1.669, 9.126, 5.285], [0.574, 1.874, 7.069], [3.829, 7.114, 4.036], [0.197, 3.871, 10.447], [0.733, 0.69, 1.191], [6.766, 1.089, 4.034], [7.268, 3.698, 2.925], [5.36, 4.262, 5.651], [4.375, 4.723, 3.036], [5.508, 9.746, 8.783], [2.654, 4.404, 7.008], [4.09, 0.995, 2.921], [3.316, 3.13, 4.361], [4.027, 9.255, 6.303], [6.139, 1.444, 6.85], [1.448, 0.673, 4.164], [6.411, 10.541, 1.271], [3.019, 6.527, 1.303], [2.746, 9.435, 2.62], [6.87, 7.128, 6.644], [5.323, 3.753, 8.385], [0.103, 8.749, 2.928], [10.227, 2.909, 2.49], [8.798, 5.466, 0.587], [0.413, 1.43, 9.606], [9.041, 10.679, 10.799], [3.107, 7.941, 8.882]], "Sn": [[7.249, 4.057, 0.963], [3.147, 10.342, 4.415], [2.145, 8.827, 7.216], [8.415, 2.078, 3.112], [1.66, 5.22, 0.53], [0.101, 7.94, 9.621], [7.056, 2.682, 8.299], [4.493, 10.078, 1.794], [6.019, 5.4, 7.271], [4.887, 6.505, 2.327], [10.353, 2.167, 0.553], [0.31, 4.51, 3.28], [4.409, 2.853, 9.957], [3.068, 5.971, 8.289]]}}, "run_times": ["r²SCAN response to a field in our DFT code, 4 runs (101 to 104 atoms): 34 to 42 s each on one H100."]}